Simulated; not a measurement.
{"title": "Co-reactant's ligand exchange, on α-cristobalite SiO₂(101) with 4.9 single silanols per nm²: first ZrCp(NMe₂)₃ binds at O–H and loses NMe₂ as HNMe₂; and in this step H₂ replaces the grafted group's NMe₂ with H, releasing HNMe₂", "sort": "co-reactant's ligand exchange", "process": "Steps of this sort occur in a co-reactant's half-cycle of atomic layer deposition. These molecules and this surface are one of many combinations that were calculated for comparison, and need not be a working process.", "equation": "O–Zr(C₅H₅)(NMe₂)₂* + H₂ → O–ZrH(C₅H₅)(NMe₂)* + HNMe₂", "notation": "A star marks what is bound to the surface. The atoms before a grafted atom count the surface's hydrogens that its ligands have taken, and it may be bonded to more. Cp is cyclopentadienyl and NMe₂ is dimethylamido.", "surface": "α-cristobalite SiO₂(101) with 4.9 single silanols per nm², carrying the product of O–H* + ZrCp(NMe₂)₃ → O–Zr(C₅H₅)(NMe₂)₂* + HNMe₂. Its Zr atom is bonded to one O of the face's own", "molecules": ["ZrCp(NMe₂)₃, (cyclopentadienyl)tris(dimethylamido)zirconium", "H₂, hydrogen", "HNMe₂, dimethylamine"], "series": [{"series": "on α-cristobalite SiO₂(101) with 4.9 single silanols per nm²: first M(C₅H₅)(NMe₂)₃ binds at O–H and loses NMe₂ as HNMe₂; and in this step H₂ replaces the grafted group's NMe₂ with H, releasing HNMe₂", "what_changes": "the central atom M", "here": "Zr"}, {"series": "on α-cristobalite SiO₂(101) with 4.9 single silanols per nm²: first a precursor of Zr binds at O–H and loses NMe₂ as HNMe₂; and in this step H₂ replaces the grafted group's NMe₂ with H, releasing HNMe₂", "what_changes": "the rest of the precursor", "here": "ZrCp(NMe₂)₃"}, {"series": "on α-cristobalite SiO₂(101) with 4.9 single silanols per nm²: first ZrCp(NMe₂)₃ binds at O–H and loses NMe₂ as HNMe₂; and in this step HY replaces the grafted group's NMe₂ with Y, releasing HNMe₂", "what_changes": "the molecule HY", "here": "H₂"}], "method": {"slab": "The slab was cut from the bulk crystal, with two sheets of tetrahedra. Its lowest layers are held at the bulk's places, and their cut bonds are capped with H. Its top was annealed with the learned potential PET-MAD-S 1.6, and r²SCAN+rVV10 then chose among several forms. The cell has r²SCAN+rVV10's own lattice constants. For this record DFT relaxed all but the 40 held atoms of the slab's 140 (ZrSi₃₂C₉H₃₂N₂O₆₄), in a periodic cell of 12.86 by 12.86 Å at 99° (1.63 nm²) that is 27.5 Å high. Any DFT that went into making the slab beforehand, as for its lattice constants, was done in our DFT code, another plane-wave PAW code.", "dft": "Plane-wave PAW DFT in VASP 6.6.1, with a cutoff of 500 eV, the Γ point alone, Gaussian smearing of 0.01 eV and a dipole correction. Each gas is one molecule in a box, at the same cutoff. The PAW datasets are VASP's C_GW_new, H_GW, N_GW_new, O_GW_new, Si and Zr_sv_GW, whose projectors are applied in real space on slabs. Structures were converged on r²SCAN+rVV10's own forces, to 0.03 eV/Å unless a doubt says otherwise, by our optimiser, in which a learned potential only chooses the next point. Each energy is then a single point from a fresh start, with its total moment held at a whole number. Where a closed shell on a slab had orbitals that polarise easily, or a narrow gap, a start with opposed moments was tried too, and a triplet if that won, if the gap was narrow or, in r²SCAN+rVV10, if one atom had filled and empty levels close together. A molecule with a small gap was tried at other total moments. Other methods began from r²SCAN+rVV10's moments, and on a slab kept an open shell's total. The lowest state is given, and that search can miss a lower one. The values in HSE06-D3(BJ), rev-vdW-DF2 and RPBE are such single points on r²SCAN+rVV10's structures, and not those methods' own minima or saddles. RPBE has no dispersion term, so can put a state that dispersion binds, as it does a large adsorbed molecule, far too high. Short launches in RPBE start each run, seed its spins, and print the charges of r²SCAN+rVV10's orbitals, which they then hold still. Their energies and forces, of which VASP can warn, aren't used.", "search": "Paths were searched with the potential PET-MAD (PET-MAD-S 1.6, learned from r²SCAN without spin), with D3(BJ) added. From 2 choices of reacting atoms it relaxed 201 poses with the bonds half made, tried to climb from 13 of them to saddles, and drove the bonds from 20 other starts, and found 33 paths, repeats included. A second learned potential made 127 further searches for saddles and relaxed 200 poses of the adsorbed gas. The path that is given began as the second potential's proposal. 4 of the lowest paths were then tried in DFT. The record gives one that runs downhill from the gas if there is one, and otherwise the lowest, preferring those without side reactions. Each saddle has a negative curvature in DFT, and was followed down on both sides. A lower path, or another reaction altogether, may exist. Any barrier between the gas and the path's start wasn't searched for in DFT.", "clusters": "A value “on a cluster” is the slab's in HSE06-D3(BJ), plus the named method's less HSE06-D3(BJ)'s on C9H24N2O2SiZr, which is cut from each structure around the reacting atoms, with H on its 4 cut bonds. A gas is its own cluster. Those runs are PySCF's, all-electron and scalar-relativistic (X2C), with density fitting and no counterpoise correction. The functionals are in x2c-TZVPPall with added diffuse functions, and the VV10 and rVV10 terms are evaluated on densities that were converged without them. Whatever the cluster leaves out, such as most of a molecule's binding by dispersion, stays the hybrid's. As a test of the cut, the change from r²SCAN+rVV10 to HSE06-D3(BJ) in the barrier differs by 0.02 eV between cluster and slab, or 2% of that value. In six other cases, ωB97M-V's values on a cluster lay a mean 0.07 eV (6%) from its values on the whole slab in our DFT code, mostly binding more, and 0.19 eV (25%) for one adsorption.", "zero_point_terms": "They are harmonic, from the vibrations of 15 atoms at and around the reacting bonds, with all the others held. Each is for r²SCAN+rVV10's own states, and needn't suit a method whose value is between others. DFT's are from central differences of 0.03 Å, which soften the turning of an X–H, so that a free H₂'s or HF's reads up to about 200i cm⁻¹. "}, "known_errors": ["This sort of step missed our check against measurements. Against 4 measured apparent activation energies, of silanes with silica's OH and of water with Al–CH₃, with zero-point terms added, r²SCAN+rVV10 was off by 0.27 eV on average (31% of their mean size), and too low in 2. On the same structures the error was 0.26 eV (30%) in HSE06-D3(BJ), 0.28 eV (33%) in rev-vdW-DF2, 0.48 eV (56%) in RPBE. Of 5 differences over 0.3 eV between those cases, r²SCAN+rVV10 had the right sign in 3, and was off by 0.45 eV (55%) on average. One reference was measured in supercritical CO₂, and one is our slope through two measured rates. No barrier of a metal precursor, or on a nitride, was checked. As a rough test of energies, one molecule's ligand exchanges in r²SCAN+rVV10 released this share of a whole cycle's measured heat, which includes the film's condensation: 72% for Al₂O₃. These checks, and any counts of repeated searches, are from calculations in our DFT code, another code. On our DFT code's structures for 81 cases, VASP's barriers and energies differed from that code's by a mean 0.016 eV in r²SCAN+rVV10 (1.4% of their mean size), by 0.009 eV or less in HSE06-D3(BJ) and RPBE (under 1%), and by 0.031 eV in rev-vdW-DF2 (3%). In the 38 quickest of 64 cases that were repeated whole, r²SCAN+rVV10's values differed by a median 0.013 eV (1%). But three of those searches ended with another path or site, and had values up to fourfold, or 1.5 eV, apart.", "In 97 random steps of this kind, searched with one potential, a second search with twice the tries found a path more than 0.1 eV lower, or one with no barrier, in 16, where barriers averaged 0.9 eV. Three slower ones hadn't ended, and neither search can find a mechanism that wasn't among its routes.", "In our DFT code, a finer k-mesh moved barriers and reaction energies by under 0.01 eV on average (under 1%), and by 0.17 eV at most.", "Energies are electronic ones, extrapolated to no smearing, with no zero-point, thermal or entropy terms and no spin–orbit coupling. They hold for this slab and coverage, and the slab's size wasn't varied for this case."], "doubts": ["Some of these results are doubtful; see the notes after them."], "reacting_bonds": {"site_and_mechanism": "at the grafted Zr, with the molecule's hydrogen going straight to the NMe₂", "bonds_to_form": ["H142–N133", "Zr112–H141"], "bonds_to_break": ["H141–H142"], "bonds_free_to_break_or_stay": ["Zr112–N133"]}, "outcome": "One saddle was found on the path.", "values": [{"quantity": "barrier", "definition": "The energy of the saddle less that of the adsorbed complex. The path itself starts 0.29 eV above the latter, and no barrier between those two was calculated.", "eV": {"r²SCAN+rVV10": 0.99, "HSE06-D3(BJ)": 1.01, "rev-vdW-DF2": 1.03, "RPBE": 1.26, "ωB97M-V on a cluster": 1.13}, "agreement": "The slab's 3 methods with dispersion span 0.04 eV, or 4% of r²SCAN+rVV10's value.", "zero_point_term_to_add_eV": {"r²SCAN+rVV10": 0.03}}, {"quantity": "saddle's energy from the gas", "definition": "The energy of the saddle less that of the reactants apart. It's negative where the saddle lies below the gas's level.", "eV": {"r²SCAN+rVV10": 0.9, "HSE06-D3(BJ)": 0.91, "rev-vdW-DF2": 0.93, "RPBE": 1.36, "ωB97M-V on a cluster": 1.03}, "agreement": "The slab's 3 methods with dispersion agree on the sign, and span 0.03 eV, or 3% of r²SCAN+rVV10's value. RPBE, without dispersion, has the same sign as r²SCAN+rVV10.", "zero_point_term_to_add_eV": {"r²SCAN+rVV10": 0.09}}, {"quantity": "reverse barrier, with further reactions", "definition": "The energy of the saddle less that of the path's end. It isn't that of the equation as written, since other bonds have changed too (in the path's end, H109–N124 formed).", "eV": {"r²SCAN+rVV10": 0.96, "HSE06-D3(BJ)": 1.04, "rev-vdW-DF2": 0.93, "RPBE": 0.92, "ωB97M-V on a cluster": 1.24}, "agreement": "The slab's 3 methods with dispersion span 0.11 eV, or 11% of r²SCAN+rVV10's value.", "zero_point_term_to_add_eV": {"r²SCAN+rVV10": -0.25}}, {"quantity": "largest rise", "definition": "Each method's own largest rise from one state to a later one, between the reactants and the products, among the states that it calculated. In r²SCAN+rVV10 it's from the adsorbed complex to the saddle.", "eV": {"r²SCAN+rVV10": 0.99, "HSE06-D3(BJ)": 1.01, "rev-vdW-DF2": 1.03, "RPBE": 1.36, "ωB97M-V on a cluster": 1.13}, "agreement": "The slab's 3 methods with dispersion span 0.04 eV, or 4% of r²SCAN+rVV10's value.", "zero_point_term_to_add_eV": {"r²SCAN+rVV10": 0.03}}, {"quantity": "adsorption energy", "definition": "The energy of the adsorbed complex less that of the reactants apart. It's negative where the gas binds, before it reacts. Only places near the reacting sites were searched.", "eV": {"r²SCAN+rVV10": -0.1, "HSE06-D3(BJ)": -0.1, "rev-vdW-DF2": -0.09, "RPBE": 0.1, "ωB97M-V on a cluster": -0.1}, "agreement": "The slab's 3 methods with dispersion agree on the sign, and span 0.01 eV. RPBE, without dispersion, has the opposite sign to r²SCAN+rVV10.", "zero_point_term_to_add_eV": {"r²SCAN+rVV10": 0.05}}, {"quantity": "reaction energy, with further reactions", "definition": "The energy of the products apart less that of the reactants apart. It's negative where the step releases energy. The surface after was relaxed from this path's end, and may not be in its lowest form. It isn't that of the equation as written, since other bonds have changed too (in the surface after the step, H109–N124 formed).", "eV": {"r²SCAN+rVV10": -0.33, "HSE06-D3(BJ)": -0.43, "rev-vdW-DF2": -0.22, "RPBE": -0.6, "ωB97M-V on a cluster": -0.58}, "agreement": "The slab's 3 methods with dispersion agree on the sign, and span 0.21 eV, or 64% of r²SCAN+rVV10's value. RPBE, without dispersion, has the same sign as r²SCAN+rVV10.", "zero_point_term_to_add_eV": {"r²SCAN+rVV10": 0.28}}, {"quantity": "reaction energy to the lowest product found", "definition": "The same equation's energy, to the lowest product of a separate search over sites and conformers, which a learned potential proposed and DFT relaxed. No path to that product was calculated. This case's series take this value. Its route or site, before it relaxed: at the grafted Zr, with the molecule's hydrogen going straight to the NMe₂. In it H141 is bonded to Zr112.", "eV": {"r²SCAN+rVV10": 1.01, "HSE06-D3(BJ)": 0.83, "rev-vdW-DF2": 1.02, "RPBE": 0.35}, "agreement": "The slab's 3 methods with dispersion agree on the sign, and span 0.19 eV, or 19% of r²SCAN+rVV10's value. RPBE, without dispersion, has the same sign as r²SCAN+rVV10."}, {"quantity": "reaction energy before anything leaves, with further reactions", "definition": "The energy of the path's end less that of the reactants apart. It isn't that of the equation as written, since other bonds have changed too (in the path's end, H109–N124 formed).", "eV": {"r²SCAN+rVV10": -0.07, "HSE06-D3(BJ)": -0.13, "rev-vdW-DF2": 0.0, "RPBE": 0.43, "ωB97M-V on a cluster": -0.21}, "agreement": "The slab's 3 methods with dispersion span 0.13 eV. RPBE, without dispersion, has the opposite sign to r²SCAN+rVV10.", "zero_point_term_to_add_eV": {"r²SCAN+rVV10": 0.33}}, {"quantity": "desorption energy of what leaves, with further reactions", "definition": "The energy of the products apart less that of the path's end. It includes the surface's relaxation afterwards, and no barrier to it was searched for. It isn't that of the equation as written, since other bonds have changed too (in the surface after the step, H109–N124 formed; in the path's end, H109–N124 formed).", "eV": {"r²SCAN+rVV10": -0.27, "HSE06-D3(BJ)": -0.3, "rev-vdW-DF2": -0.22, "RPBE": -1.03, "ωB97M-V on a cluster": -0.37}, "agreement": "The slab's 3 methods with dispersion agree on the sign, and span 0.08 eV, or 30% of r²SCAN+rVV10's value. RPBE, without dispersion, has the same sign as r²SCAN+rVV10.", "zero_point_term_to_add_eV": {"r²SCAN+rVV10": -0.05}}], "rate_constants": {"about": "log₁₀ of rates in s⁻¹ over one saddle at one site, by harmonic transition-state theory. Each takes its method's energies, and r²SCAN+rVV10's quantum vibrations of the atoms that the zero-point terms cover, with those under 50 cm⁻¹ raised to that. The spread is that of the methods with dispersion. It isn't the whole error, since tunnelling, other paths, anharmonic motion and the other atoms' entropy are left out. None is given where a barrier is too low for the theory, or from a molecule that the method binds by under 3kT. They haven't been checked against measurements, and aren't rates of growth or etching.", "tables": [{"of": "From the gas over the saddle. It's for a free site and an ideal gas at 1 Torr, and holds while adsorbed molecules mostly desorb again. None is given where they would mostly fill the site.", "rates": [{"celsius": 100, "log10_per_second": {"r²SCAN+rVV10": -8.3, "HSE06-D3(BJ)": -8.4, "rev-vdW-DF2": -8.7, "RPBE": -14.4, "ωB97M-V on a cluster": -10.0}, "spread_in_decades": 1.7}, {"celsius": 200, "log10_per_second": {"r²SCAN+rVV10": -5.6, "HSE06-D3(BJ)": -5.8, "rev-vdW-DF2": -6.0, "RPBE": -10.5, "ωB97M-V on a cluster": -7.0}, "spread_in_decades": 1.4}, {"celsius": 300, "log10_per_second": {"r²SCAN+rVV10": -3.9, "HSE06-D3(BJ)": -4.0, "rev-vdW-DF2": -4.2, "RPBE": -7.9, "ωB97M-V on a cluster": -5.1}, "spread_in_decades": 1.2}, {"celsius": 400, "log10_per_second": {"r²SCAN+rVV10": -2.7, "HSE06-D3(BJ)": -2.8, "rev-vdW-DF2": -3.0, "RPBE": -6.1, "ωB97M-V on a cluster": -3.7}, "spread_in_decades": 1.0}]}]}, "notes": ["HSE06-D3(BJ)'s exact exchange is on VASP's coarser grid (PRECFOCK = Fast). "], "states": {"about": "All of these are r²SCAN+rVV10's, unless a key names another method. An atom's number is its place in the cell, and a bonded neighbour is any atom within about 1.3 times the sum of the covalent radii, which at a saddle can be a mere contact. Energies count from the surface before the step, with any arriving gas far away. An imaginary wavenumber is from DFT's curvature along a direction that the optimiser's model gave, so its size is roughly a lower limit. Stiff vibrations are the harmonic ones above 1300 cm⁻¹, of the atoms around the reacting bonds alone. A slab's gap and edges are those of the whole thin slab at its k-points, surface states and underside included, so they aren't the material's own. Where a molecule has no bound empty level, its LUMO is a state of its box. The dipole is the whole cell's, and is positive where its positive end is on top. Bader's charges are from VASP's smooth valence density, in basins that critic2 found, and in tests lay up to 0.23 e from those of our DFT code (about 6% of Si's, and 10% of H's). Bader's charges are left out where their basins were doubtful, and on a slab with covalent bonds between like atoms, where their signs can mislead. Hirshfeld's are on another scale, and are usually several times smaller. ", "in_order": [{"state": "the surface before the step", "is": "a minimum", "lengths_Å": {"Zr112–N133": 2.13}, "bonded_neighbours_Å": {"Zr112": "O98 2.00, N124 2.02, N133 2.13, C116 2.51, C117 2.51, C113 2.53, C115 2.54, C114 2.55, C123 2.77", "N133": "C134 1.46, C132 1.46, Zr112 2.13"}, "bader_charges_e": {"Zr112": 2.34, "N133": -1.28}, "hirshfeld_charges_e": {"N133": -0.23}, "gap_eV": {"r²SCAN+rVV10": 4.05, "HSE06-D3(BJ)": 4.97}, "band_edges_from_the_vacuum_eV": {"r²SCAN+rVV10": {"highest_filled": -5.35, "lowest_empty": -1.3}, "HSE06-D3(BJ)": {"highest_filled": -5.95, "lowest_empty": -0.98}}, "dipole_e_Å": 0.49}, {"state": "the arriving gas", "is": "a molecule of H₂", "lengths_Å": {"H141–H142": 0.74}, "stiff_vibrations_per_cm": [4388], "bonded_neighbours_Å": {"H141": "H142 0.74", "H142": "H141 0.74"}, "bader_charges_e": {"H141": 0.0, "H142": 0.0}, "hirshfeld_charges_e": {"H141": 0.0, "H142": 0.0}, "homo_lumo_gap_eV": {"r²SCAN+rVV10": 10.86, "HSE06-D3(BJ)": 11.46}}, {"state": "the adsorbed complex", "is": "a minimum off the path, the lowest that was found with the gas whole, which may lie at another site", "energy_eV": -0.1, "lengths_Å": {"H141–H142": 0.75, "H142–Zr112": 3.51, "H141–Si84": 3.25}, "bonded_neighbours_Å": {"Si84": "O88 1.62, O79 1.62, O60 1.62, O107 1.63", "Zr112": "O98 2.00, N124 2.03, N133 2.13, C116 2.51, C117 2.51, C113 2.53, C115 2.54, C114 2.55, C123 2.77", "H141": "H142 0.75", "H142": "H141 0.75"}, "hirshfeld_charges_e": {"Si84": 0.58, "H141": -0.01, "H142": -0.01}, "gap_eV": {"r²SCAN+rVV10": 4.08, "HSE06-D3(BJ)": 5.01}, "dipole_e_Å": 0.5}, {"state": "the path's start", "is": "a minimum", "energy_eV": 0.19, "lengths_Å": {"H142–N133": 2.64, "Zr112–H141": 3.86, "H141–H142": 0.75, "Zr112–N133": 2.04}}, {"state": "the saddle", "is": "a saddle", "energy_eV": 0.9, "lengths_Å": {"H142–N133": 1.41, "Zr112–H141": 2.09, "H141–H142": 0.98, "Zr112–N133": 2.19}, "angles_deg": {"H141–H142–N133": 150, "Zr112–N133–H142": 66, "H142–H141–Zr112": 75, "N133–Zr112–H141": 65}, "imaginary_wavenumber_per_cm": 1056, "bonded_neighbours_Å": {"Zr112": "O98 2.00, H142 2.06, H141 2.09, N124 2.15, N133 2.19, C117 2.49, C116 2.51, C113 2.52, C115 2.54, C114 2.55", "N133": "C132 1.45, C134 1.45, Zr112 2.19", "H141": "H142 0.98, Zr112 2.09", "H142": "H141 0.98, Zr112 2.06"}, "hirshfeld_charges_e": {"N133": -0.2, "H141": -0.11, "H142": 0.0}, "gap_eV": {"r²SCAN+rVV10": 3.44, "HSE06-D3(BJ)": 4.37}, "dipole_e_Å": 0.49}, {"state": "the path's end", "is": "a minimum", "energy_eV": -0.07, "lengths_Å": {"H142–N133": 1.02, "Zr112–H141": 1.89, "H141–H142": 2.22, "Zr112–N133": 2.36}, "bonded_neighbours_Å": {"Zr112": "H141 1.89, O98 2.00, N124 2.25, N133 2.36, C117 2.49, C113 2.51, C116 2.52, C115 2.55, C114 2.56", "N133": "H142 1.02, C132 1.48, C134 1.48, Zr112 2.36", "H141": "Zr112 1.89", "H142": "N133 1.02"}, "hirshfeld_charges_e": {"N133": -0.12, "H141": -0.23, "H142": 0.12}, "gap_eV": {"r²SCAN+rVV10": 4.1, "HSE06-D3(BJ)": 5.16}, "dipole_e_Å": 0.87, "other_bonds_since_the_reactants": "H109–N124 formed, and O105–H109 parted"}, {"state": "the surface after the step", "is": "a minimum", "lengths_Å": {"Zr112–H141": 1.91}, "stiff_vibrations_per_cm": [1367, 1529, 3427], "bonded_neighbours_Å": {"Zr112": "H141 1.91, O98 1.98, O105 2.04, N124 2.44, C117 2.51, C113 2.52, C116 2.53, C114 2.54, C115 2.55", "H141": "Zr112 1.91"}, "hirshfeld_charges_e": {"H141": -0.2}, "gap_eV": {"r²SCAN+rVV10": 4.64, "HSE06-D3(BJ)": 5.53}, "band_edges_from_the_vacuum_eV": {"r²SCAN+rVV10": {"highest_filled": -6.37, "lowest_empty": -1.73}, "HSE06-D3(BJ)": {"highest_filled": -6.86, "lowest_empty": -1.33}}, "dipole_e_Å": 0.69, "other_bonds_since_the_reactants": "O105–Zr112 and H109–N124 formed, and Zr112–N124 lengthened by over a fifth, and O105–H109 parted"}, {"state": "the leaving gas", "is": "a molecule of C₂H₇N", "lengths_Å": {"H142–N133": 1.01}, "bonded_neighbours_Å": {"N133": "H142 1.01, C132 1.45, C134 1.45", "H142": "N133 1.01"}, "bader_charges_e": {"N133": -1.14, "H142": 0.39}, "hirshfeld_charges_e": {"N133": -0.17, "H142": 0.1}, "homo_lumo_gap_eV": {"r²SCAN+rVV10": 5.13, "HSE06-D3(BJ)": 5.61}}]}, "structures": {"about": "Positions in Å of the reacting groups and the atoms that hold them, with the vacuum along +z. The slab is periodic in its plane, so two bonded atoms may be printed a cell apart. The minima and saddles are r²SCAN+rVV10's.", "the path's start": "Zr112 0.76 11.49 15.86; C132 1.42 8.57 17.23; N133 1.69 9.83 16.60; C134 3.09 9.93 16.21; H135 1.94 8.48 18.20; H136 1.77 7.74 16.60; H137 0.35 8.43 17.40; H138 3.76 9.91 17.08; H139 3.38 9.12 15.53; H140 3.29 10.87 15.68; H141 2.63 11.73 19.22; H142 2.29 11.35 18.68", "the saddle": "Zr112 0.70 11.37 15.89; C132 0.95 8.07 16.40; N133 1.54 9.38 16.28; C134 2.94 9.31 15.88; H135 1.52 7.43 17.09; H136 0.93 7.55 15.43; H137 -0.08 8.12 16.76; H138 3.50 8.59 16.48; H139 3.04 9.03 14.82; H140 3.43 10.29 16.01; H141 1.74 11.20 17.70; H142 1.66 10.29 17.36", "the path's end": "Zr112 0.57 11.39 15.93; C132 0.43 8.07 15.73; N133 1.26 9.16 16.28; C134 2.66 9.04 15.81; H135 0.96 7.12 15.76; H136 0.18 8.29 14.69; H137 -0.49 7.99 16.31; H138 3.09 8.08 16.10; H139 2.68 9.12 14.72; H140 3.26 9.86 16.23; H141 1.62 11.28 17.49; H142 1.28 9.09 17.29"}, "notes_on_the_results": {"doubts": ["What leaves is still bonded at the path's end (Zr112–N133), yet its leaving costs little or nothing. The surface's rearrangement afterwards probably hides that cost, so the desorption energy and the largest rise may be far too low.", "By the path's end, H109–N124 formed, and O105–H109 parted too. The equation doesn't show that, and the energies include it."]}, "run_times": ["search for the lowest product with the learned potential PET-MAD and D3(BJ), 2 runs (142 to 150 atoms): 375 to 1,082 s each on 16 vCPUs (AMD EPYC, Intel Xeon).", "first guesses at the step's saddles with the learned potential PET-MAD and D3(BJ), 2 runs (142 to 150 atoms): 723 to 756 s each on 16 vCPUs (AMD EPYC).", "relaxations with a learned potential, and not DFT, 3 runs (132 to 142 atoms): 19 to 39 s each on one shared H100.", "checks of the proposed structures with the learned potential PET-MAD and D3(BJ), 3 runs (142 to 150 atoms): 78 to 425 s each on 8 vCPUs (AMD EPYC, Intel Xeon).", "search for the step's paths with the learned potential PET-MAD and D3(BJ) (142 atoms): 2,319 s on 16 vCPUs (Intel Xeon).", "searches for saddles and their ends with a learned potential, and not DFT, 3 runs (142 atoms): 10 to 93 s each on one shared H100.", "single points of a molecule or a capped cluster in HSE06-D3(BJ), ωB97M-V, r²SCAN+rVV10, in a triple-zeta basis, in PySCF, 5 runs (29 to 39 atoms): 275 to 570 s each on 16 vCPUs (Intel Xeon).", "single points of a molecule or a capped cluster in HSE06-D3(BJ), ωB97M-V, r²SCAN+rVV10, in a triple-zeta basis, in PySCF, 2 runs (2 to 10 atoms): 5 to 36 s each on 8 vCPUs (AMD EPYC, Intel Xeon)."]}